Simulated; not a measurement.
{"formula": "CeCoGeH", "space_group": "P4/nmm", "property": "magnetic moments under pressure", "method": {"name": "r²SCAN, from cells of slightly less and more volume with the shape and atoms relaxed, at 0 K", "program": "dft", "known_error": "In our tests of r²SCAN on three strongly magnetic metals, the net moment's fall with pressure was within 12% of the measured one in two of them, but three times too small in YFe₂, and in 29 crystals whose d ln m/d ln V was 1 or more, another meta-GGA found no magnetic order in half, and typically differed by a factor of two in the rest."}, "notes": ["The remaining notes are on the crystal's structure and ground state.", "r²SCAN leaves the 4f electron of trivalent Ce at the Fermi level, which can make an insulator a metal. A partly filled 4f shell has several states in r²SCAN, and a calculation can end in one that is up to 0.1 eV per atom above the lowest.", "r²SCAN can give a metal moments that are too large, or that the real one lacks, and can choose the wrong order.", "r²SCAN puts the magnetic metals Cr, Fe and Co too low in energy beside many of their compounds, so this crystal's energy above the hull may be too high."], "caution": "Some of these results are doubtful; see the notes after them.", "structure": {"origin_choice": 2, "cell": {"a": 4.034, "c": 7.552}, "sites": [["Ce", "2c", 0.25, 0.25, 0.3263], ["Co", "2a", 0.75, 0.25, 0], ["Ge", "2c", 0.25, 0.25, 0.8325], ["H", "2b", 0.75, 0.25, 0.5]], "relaxed_in": "r²SCAN", "starting_structure": "a measured one from the Crystallography Open Database"}, "values": {"log_moment_slope_with_log_volume": 2.03, "hydrostatic_bulk_modulus_GPa": 66.4}, "ground_state": {"method": "r²SCAN", "program": "dft", "energy_above_hull_meV_per_atom": 2, "magnetic_order": "ferrimagnetic", "kind_of_order_is_decided_in_this_method": false}, "notes_on_the_results": {"notes": ["With 2% less and more volume (steps of 0.02 in ln V), and the shape and atoms relaxed, in the same magnetic order, the pressure changes by +1.36 and −1.30 GPa, which is a bulk modulus of 66.4 GPa. Each 1% of volume changes a by 0.21% and c by 0.58%.", "The integral of the spin density's size, which is 0.55 μB per atom, changes by −4.28% when squeezed and by +3.84% when stretched, so d ln m/d ln V is 2.03. The net moment changes by −0.049 and −0.003 μB per formula unit.", "Its elastic constants didn't settle whether the structure is mechanically stable, and these results are for it with its symmetry kept.", "The remaining notes are on the crystal's structure and ground state.", "The magnetic order is undecided, since the lowest states are too close to rank with confidence.", "In its magnetic order, a distortion shifts atoms by up to 0.01 Å, which is averaged out in the structure that is given."]}, "run_times": {"this_property": ["r²SCAN relaxation in a fixed cell, 6 runs (8 atoms, 720 k-points, spin-polarised): from 4.9 min (5 steps) to 16 min (6 steps) on 16 vCPUs (AMD EPYC), summing to 52 min.", "r²SCAN relaxation in a fixed cell, with its SCF unconverged, 2 runs (8 atoms, 720 k-points, spin-polarised): 3.0 to 3.3 min each on 16 vCPUs (AMD EPYC).", "Together these used 15 vCPU-hours."]}}